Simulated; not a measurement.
{"formula": "YFe2B2", "space_group": "I4/mmm", "property": "magnetic ground state among collinear orders", "method": {"name": "r²SCAN", "program": "dft", "known_error": "On metals of V to Ni other than oxides and halides in our tests, it told rightly whether a magnet has a net moment or is an antiferromagnet in 82 of 96, made strong magnets' net moments 14% too large on average, and gave moments to 13 of 22 that have no magnetic order."}, "notes": ["The moments are spins alone, and a site's is that within a sphere whose radius is about 0.4 of its atom's shortest bond.", "Moments that are too large can reverse the polarisation's sign, as they do in iron.", "r²SCAN puts the magnetic metals Cr, Fe and Co too low in energy beside many of their compounds, so one that has been made can seem unstable, most of all where that element is among its competing phases.", "In our tests r²SCAN made most magnetic metals' net moments too large, a few by over half. A weak moment can be several times too large, and even a large one may not be real."], "caution": "Some of these results are doubtful; see the notes after them.", "values": {"magnetic_order": "ferromagnetic", "kind_of_order_is_decided_in_this_method": false, "net_moment_μB_per_formula_unit": 2.94, "magnetisation_T": 0.57, "site_moments_μB": {"Y": -0.07, "Fe": 1.69, "B": -0.14}, "spin_polarisation_at_fermi_level_percent": -8, "list_of_orders": [{"order": "parallel spins", "energy_meV_per_magnetic_atom": 0}, {"order": "spins opposed in none of the Fe–Fe pairs at 2.45 Å and all at 4.98 Å", "energy_meV_per_magnetic_atom": 4.0}, {"order": "spins opposed in 1/4 of the Fe–Fe pairs at 2.45 Å and none at 4.98 Å", "energy_meV_per_magnetic_atom": 102}, {"order": "spins opposed in half of the Fe–Fe pairs at 2.45 Å and half at 4.98 Å", "energy_meV_per_magnetic_atom": 136}, {"order": "spins opposed in all of the Fe–Fe pairs at 2.45 Å and none at 4.98 Å", "energy_meV_per_magnetic_atom": 244}]}, "structure": {"cell": {"a": 3.461, "c": 9.954}, "sites": [["Y", "2a", 0, 0, 0], ["Fe", "4d", 0, 0.5, 0.25], ["B", "4e", 0, 0, 0.3667]], "relaxed_in": "r²SCAN", "starting_structure": "a calculated one from the Materials Project"}, "ground_state": {"method": "r²SCAN", "program": "dft", "energy_above_hull_meV_per_atom": 48}, "notes_on_the_results": {"notes": ["By their coarse meshes of k-points, the list's energies can be several meV off.", "The polarisation is averaged over about 0.1 eV, and is negative since it favours the minority spin.", "Learned potentials relaxed some other structures of this formula and put them higher, and DFT didn't calculate them, so one may still be lower.", "The magnetic order is undecided, since the lowest states are too close to rank with confidence. One of them has opposed spins and no net moment, and the values are for another.", "This is the lowest state found from 15 collinear starts. The list's distances and energies, per Fe, are from rougher runs with fewer k-points, on the structure relaxed from parallel spins. With the two compared states relaxed and with the full k-points, the best other state lies 0.2 meV per Fe higher. The list leaves out further states, from +145 up."]}}